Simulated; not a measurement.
{"formula": "NaLiAg2Cl6", "space_group": "C2/c", "property": "relaxed structure and formation energy", "method": {"name": "r²SCAN+rVV10", "program": "dft"}, "notes": ["The hull is built from a list of measured and predicted phases of these elements, in the same method. Most of those were relaxed by a learned potential and then loosely by DFT, which in a few left the potential's cell as it was.", "In our tests the cohesive energies of 22 transition metals missed by 0.4 eV per atom on average, and a compound carries its elements' errors in proportion.", "A label such as Cl1 counts that element's sites, in the structure's order.", "The formation energy is relative to bcc Na, bcc Li, fcc Ag and Cl₂ molecules.", "Our list of phases has no other structure of this formula, so none was compared."], "caution": "Some of these results are doubtful; see the notes after them.", "values": {"formation_energy_eV_per_atom": -1.125, "energy_above_hull_meV_per_atom": 75, "cohesive_energy_eV_per_atom": 2.82, "band_gap_eV": 0.0, "states_at_fermi_level_per_eV_per_atom": 0.14, "unenhanced_sommerfeld_coefficient_mJ_per_K2_per_mol_of_atoms": 0.33, "density_g_per_cm3": 3.2, "volume_Å3_per_atom": 23.8, "magnetic_order": "none", "dimensions_of_bonding": 3, "is_polar": false, "nearest_neighbours_Å": {"Ag–Cl": 2.36, "Li–Cl": 2.39, "Na–Cl": 2.63}, "neighbours": {"Na": "6 Cl (2 at 2.63, 2 at 2.67 and 2 at 2.77 Å) [NaCl₆ octahedron, angles 79 to 95°]", "Li": "6 Cl (2 at 2.39, 2 at 2.46 and 2 at 2.91 Å) [LiCl₆ octahedron, uneven bonds, angles 82 to 99°]", "Ag": "5 Cl (4 at 2.36 to 2.52 and 1 at 2.95 Å)", "Cl1": "1 Li at 2.39 Å, 2 Ag at 2.42 and 2.95 Å and 1 Na at 2.63 Å", "Cl2": "1 Ag at 2.36 Å, 1 Li at 2.46 Å and 1 Na at 2.67 Å", "Cl3": "2 Ag at 2.50 and 2.52 Å, 1 Na at 2.77 Å and 1 Li at 2.91 Å"}, "shortest_distances_of_other_pairs_Å": {"Na–Ag": 3.58, "Li–Ag": 3.69, "Na–Li": 3.84}, "lowest_mixture_of_other_formulas": [{"formula": "NaAgCl3", "space_group": "P2_1/c", "share_of_atoms": 0.5, "formation_energy_eV_per_atom": -1.205, "structure_is_by_analogy": true}, {"formula": "Ag3Cl5", "space_group": "C2/m", "share_of_atoms": 0.267, "formation_energy_eV_per_atom": -0.621, "structure_is_by_analogy": true}, {"formula": "LiCl", "space_group": "Fm-3m", "share_of_atoms": 0.2, "formation_energy_eV_per_atom": -2.126, "structure_is_from": "the Materials Project"}, {"formula": "Cl2", "space_group": "Cmce", "share_of_atoms": 0.033, "formation_energy_eV_per_atom": -0.207, "structure_is_from": "the Materials Project"}], "energy_above_that_mixture_meV_per_atom": 75}, "structure": {"cell": {"a": 13.172, "b": 7.894, "c": 9.944, "beta": 113}, "sites": [["Na", "4e", 0, 0.2333, 0.25], ["Li", "4e", 0, 0.7195, 0.25], ["Ag", "8f", 0.1677, 0.043, 0.0822], ["Cl", "8f", 0.0045, 0.2196, 0.9877], ["Cl", "8f", 0.1404, 0.4938, 0.3158], ["Cl", "8f", 0.1639, -0.0111, 0.3303]], "relaxed_in": "r²SCAN+rVV10", "before_relaxation": {"source": "a calculated one from the Alexandria database", "space_group": "C2/c", "cell": {"a": 13.619, "b": 9.334, "c": 9.687, "beta": 115.8}, "sites": [["Na", "4e", 0, 0.2503, 0.25], ["Li", "4e", 0, 0.675, 0.25], ["Ag", "8f", 0.1762, 0.0413, 0.0906], ["Cl", "8f", 0.0143, 0.1909, 0.9721], ["Cl", "8f", 0.1318, 0.4898, 0.2788], ["Cl", "8f", 0.1709, 0.045, 0.345]]}}, "notes_on_the_results": {"notes": ["DFT reaches this structure both by itself and after a learned potential has taken the relaxation's first steps. No distortion of lower symmetry was looked for, except any that an order of spins or orbitals brings, so the crystal may be unstable against one.", "The states at the Fermi level are averaged over about 0.1 eV. Its bands overlap so little that this average may be what gives it most of them, so they and the Sommerfeld coefficient are only rough.", "The crystal's relaxation moved far from the starting structure.", "Through its 6 Cl, Na shares edges with 2 Li and 4 Ag, and corners with 2 Li and 2 Ag. Through its 6 Cl, Li shares edges with 2 Na and 4 Ag, and corners with 2 Na and 2 Ag. Through its 5 Cl, Ag shares edges with 2 Na, 2 Li and 1 Ag, and corners with 1 Na, 1 Li and 2 Ag (Ag–Cl–Ag 176°).", "No lower state came from starting with parallel or opposed spins.", "It has no gap, as the valence and conduction bands overlap, by at least 0.08 eV.", "Its bands, in r²SCAN+rVV10, touch or overlap only slightly, and that functional can close a real gap."], "on_the_method": {"known_error": "On compounds with a large volume per atom in our tests, it missed measured formation enthalpies by 0.06 eV per atom and volumes by 1.7% on average. Its competing phases and elements may have used any of our builds. Put on one zero, their energies agreed within 0.13 meV per atom in nine of ten, but about one magnetic run in fifty ended in another state."}}, "run_times": {"relaxation_and_ground_state": ["The learned potential PET-MAD, first guess at the structure, which DFT may not use (20 atoms): 16 s on 4 vCPUs (AMD EPYC).", "r²SCAN+rVV10 single point, 13 runs: from 6 s (20 atoms, 96 k-points) to 35 s (40 atoms, 24 k-points, spin-polarised, light settings) on 16 vCPUs, summing to 4.0 min.", "r²SCAN+rVV10 relaxation, 4 runs (20 atoms): from 9 s (18 k-points, 9 steps) to 20 s (48 k-points, 2 steps) on 16 vCPUs, summing to 63 s.", "r²SCAN+rVV10 single point with band energies, 3 runs (20 atoms, 100 k-points): from 12 s (bands at 168 k-points) to 33 s (bands at 102 k-points) on 16 vCPUs, summing to 75 s.", "Together these used 1.7 vCPU-hours."]}}